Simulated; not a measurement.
{"material": "amorphous Al₄₇Si₃₃Hf₂₀ oxide", "family": "amorphous high-κ oxides", "design": {"base": "Al", "second": "Hf", "second_percent": 20, "third": "Si", "third_percent": 33, "fourth": null, "fourth_percent": 0, "nitrogen": 0}, "nominal_atomic_percent": {"Al": 17.0, "Hf": 7.23, "O": 63.83, "Si": 11.93}, "method": "One cell of this glass, which learned potentials quenched from the melt and DFT then relaxed. One cell's values scatter about the glass's. Springs kept the hot anions from pairing. So fast a quench leaves more disorder than a real glass has, and the composition may really crystallise or unmix. VASP then calculated the cells in r²SCAN+rVV10 at one k-point, without spin. A cell counts as relaxed if no force is over 0.15 eV/Å. A learned potential proposes how the ions follow a strain or a field, and directions in which it slides are pinned. That can leave one cell's modulus a fifth too high. The moduli are Voigt's averages, an upper bound. Neighbours are counted within 1.32 times the cation's usual distance to its three nearest anions, and their means are over the cations. The mean bond length averages each kind of bond's median. The formation energy is from the elements' crystals and molecules, whose runs had their own cutoff and k-meshes, with no correction. The electrons' responses are plain r²SCAN's. The spectrum is of independent electrons on a finer mesh, with the empty bands raised by HSE06's shift. Tauc's line is fitted where α is 30,000 to 200,000 per cm, and no gap is given where it ends well below the cells' lowest transitions. The index is at 633 nm, from ε∞ in a finite field, with that spectrum's dispersion.", "check_against_measurements": {"summary": "Against measurements on dense films and bulk glasses of oxides and oxynitrides, this method's mean error, and its root-mean-square error in a change, were: density 1% low and 5% (45 cases); Young's modulus 18% low and 21% (29 cases); index 1% high and 3% (34 cases); dielectric constant κ 3% low and 37% (76 cases); Tauc gap 13% low and 23% (31 cases, and 1 with no value). Over amorphous materials of all sorts, they were 1% high and 2% for 50 bond lengths, and 1% high and 13% for 53 coordination numbers. No formation energy or thermal conductivity was compared.", "properties": {"density": {"bar": "met", "least_change_taken_as_resolved": "12%"}, "Young's modulus": {"bar": "missed, with an error in a change of 21% (23% among films), against a bar of 11% and 64% for predicting no change", "least_change_taken_as_resolved": "26%"}, "refractive index": {"bar": "missed, with an error in a change of 4.1% among films, against a bar of 3.5% and 19% for predicting no change", "least_change_taken_as_resolved": "7%"}, "dielectric constant κ": {"bar": "missed, with an error in a change of 37% (45% among films), against a bar of 15% and 90% for predicting no change", "least_change_taken_as_resolved": "57%"}, "Tauc gap": {"bar": "missed, with an error in a change of 23%, against a bar of 9% and 39% for predicting no change", "least_change_taken_as_resolved": "26%"}, "mean bond length": {"bar": "missed, with an error in a change of 2.7% among films, against a bar of 2% and 22% for predicting no change", "least_change_taken_as_resolved": "4%"}, "mean coordination number": {"bar": "missed, with an error in a change of 13% (15% among films), against a bar of 10% and 69% for predicting no change", "least_change_taken_as_resolved": "17%"}}}, "atoms_in_the_cell": {"Al": 18, "Hf": 7, "O": 65, "Si": 12}, "density_g_per_cm3": 4.181, "youngs_modulus_gpa": 118.926, "mean_coordination": 4.757, "mean_bond_length_angstrom": 1.842, "formation_energy_ev_per_atom": -3.203, "static_dielectric_constant": 7.764, "refractive_index": 1.695, "tauc_gap_ev": 5.998, "bulk_modulus_gpa": 86.926, "shear_modulus_gpa": 46.748, "electronic_dielectric_constant": 2.825, "hse06_gap_between_levels_at_gamma_ev": 5.574, "failures": [], "structure_from_the_learned_potential": {"cubic_cell_side_angstrom": 10.777, "positions_angstrom": {"Al": [[5.291, 0.817, 7.527], [2.283, 2.807, 4.429], [6.255, 7.704, 0.92], [6.283, 7.08, 3.796], [7.332, 2.204, 5.843], [6.961, 4.561, 4.941], [9.258, 4.944, 6.678], [7.808, 8.004, 6.629], [0.259, 1.925, 2.417], [4.044, 5.301, 5.257], [2.774, 10.039, 8.576], [4.491, 1.843, 1.459], [2.215, 10.508, 3.28], [5.589, 9.199, 8.926], [6.628, 0.124, 10.657], [0.482, 5.11, 3.038], [10.426, 2.666, 8.867], [3.9, 7.04, 10.003]], "Hf": [[9.716, 7.034, 1.241], [2.361, 7.013, 7.212], [6.009, 4.706, 0.372], [7.619, 6.458, 9.218], [3.922, 5.303, 2.387], [2.841, 4.019, 9.586], [7.197, 2.076, 2.353]], "O": [[3.338, 0.734, 7.592], [1.958, 6.026, 2.442], [0.757, 0.646, 3.349], [7.664, 3.863, 1.282], [2.045, 8.895, 2.542], [3.84, 8.607, 9.033], [0.898, 7.775, 5.501], [10.174, 4.319, 8.074], [9.664, 1.348, 8.065], [1.064, 4.78, 10.0], [5.534, 4.781, 5.853], [5.388, 0.211, 9.224], [0.746, 7.522, 0.646], [5.639, 6.735, 10.171], [10.318, 5.461, 5.372], [7.061, 1.441, 7.523], [9.091, 7.924, 5.399], [8.727, 1.3, 5.356], [6.888, 8.126, 8.235], [10.097, 4.881, 1.644], [7.594, 0.072, 1.693], [3.956, 4.912, 0.226], [3.902, 7.878, 6.2], [5.768, 6.157, 1.82], [0.886, 1.752, 0.801], [6.029, 9.197, 10.772], [5.47, 1.487, 5.741], [3.143, 0.56, 1.68], [3.713, 3.218, 7.975], [4.563, 6.47, 3.93], [8.348, 9.991, 6.891], [7.989, 10.714, 9.545], [6.697, 8.429, 2.595], [0.941, 3.401, 3.325], [3.43, 7.358, 0.901], [2.56, 5.49, 6.103], [7.832, 7.02, 0.459], [8.245, 9.994, 4.108], [9.225, 8.792, 1.944], [9.348, 2.376, 2.124], [1.432, 2.462, 8.674], [7.019, 2.95, 4.131], [1.698, 9.228, 7.409], [3.266, 1.35, 4.107], [8.374, 6.359, 7.313], [2.116, 10.712, 10.01], [5.46, 1.142, 2.98], [5.365, 9.832, 7.098], [9.598, 6.187, 9.938], [10.592, 10.209, 5.663], [3.321, 2.317, 0.035], [3.396, 4.141, 3.992], [7.493, 5.886, 4.011], [6.389, 8.049, 5.418], [1.87, 2.523, 6.072], [9.599, 3.111, 10.339], [8.029, 3.834, 6.201], [4.861, 9.979, 4.561], [6.962, 4.641, 9.444], [2.331, 9.936, 4.952], [5.05, 3.53, 1.936], [0.57, 6.659, 8.063], [3.179, 5.999, 8.8], [6.062, 1.682, 0.583], [10.442, 6.733, 3.29]], "Si": [[9.265, 3.612, 1.007], [2.547, 2.201, 7.465], [4.767, 0.822, 4.413], [0.027, 5.557, 9.055], [10.305, 7.027, 4.922], [2.253, 1.055, 0.352], [8.312, 0.498, 8.096], [1.178, 9.397, 5.848], [2.004, 7.604, 1.656], [9.051, 10.527, 5.42], [5.022, 8.922, 5.795], [7.972, 9.537, 2.592]]}}, "structure_relaxed_by_dft": {"cubic_cell_side_angstrom": 10.732, "positions_angstrom": {"Al": [[5.266, 0.819, 7.51], [2.281, 2.838, 4.453], [6.27, 7.663, 0.912], [6.237, 7.04, 3.722], [7.271, 2.192, 5.787], [6.917, 4.574, 4.953], [9.29, 4.914, 6.55], [7.765, 7.94, 6.594], [0.251, 1.91, 2.464], [4.03, 5.305, 5.279], [2.773, 9.995, 8.588], [4.48, 1.857, 1.458], [2.176, 10.456, 3.263], [5.585, 9.142, 8.902], [6.635, 0.15, 10.613], [0.374, 5.096, 3.202], [10.381, 2.673, 8.807], [3.862, 6.976, 10.03]], "Hf": [[9.672, 6.941, 1.159], [2.377, 7.001, 7.21], [6.038, 4.755, 0.43], [7.547, 6.354, 9.127], [3.868, 5.307, 2.395], [2.847, 4.017, 9.565], [7.16, 2.086, 2.372]], "O": [[3.324, 0.722, 7.597], [1.881, 5.985, 2.537], [0.661, 0.535, 3.297], [7.646, 3.83, 1.282], [2.007, 8.834, 2.578], [3.825, 8.565, 9.055], [0.934, 7.777, 5.434], [10.174, 4.306, 7.975], [9.633, 1.372, 7.959], [1.063, 4.792, 9.939], [5.522, 4.805, 5.908], [5.382, 0.203, 9.201], [0.762, 7.442, 0.614], [5.606, 6.736, 10.132], [10.349, 5.429, 5.158], [7.032, 1.442, 7.467], [9.104, 7.886, 5.46], [8.573, 1.226, 5.169], [6.872, 8.067, 8.191], [10.053, 4.845, 1.698], [7.572, 0.112, 1.705], [3.956, 4.935, 0.234], [3.904, 7.835, 6.178], [5.689, 6.206, 1.885], [0.896, 1.828, 0.845], [6.108, 9.153, 10.72], [5.402, 1.49, 5.728], [3.12, 0.554, 1.692], [3.713, 3.206, 7.954], [4.521, 6.46, 3.959], [8.303, 9.956, 6.829], [7.997, 10.701, 9.499], [6.706, 8.401, 2.564], [0.902, 3.368, 3.394], [3.386, 7.27, 0.98], [2.526, 5.462, 6.106], [7.718, 6.665, 0.505], [8.443, 9.788, 3.996], [9.102, 8.745, 1.617], [9.307, 2.35, 2.135], [1.429, 2.455, 8.676], [6.907, 2.985, 4.126], [1.719, 9.183, 7.404], [3.208, 1.364, 4.077], [8.336, 6.267, 7.228], [2.072, 10.681, 9.995], [5.418, 1.152, 2.972], [5.34, 9.788, 7.08], [9.539, 6.176, 9.835], [10.576, 10.218, 5.722], [3.32, 2.315, 0.051], [3.404, 4.135, 4.017], [7.474, 5.878, 4.008], [6.384, 8.025, 5.369], [1.846, 2.506, 6.08], [9.564, 3.136, 10.279], [8.064, 3.792, 6.113], [4.849, 9.941, 4.527], [6.831, 4.569, 9.373], [2.352, 9.94, 4.953], [5.041, 3.549, 1.937], [0.544, 6.662, 7.965], [3.163, 5.978, 8.777], [6.047, 1.688, 0.589], [10.339, 6.836, 3.208]], "Si": [[9.245, 3.58, 1.019], [2.537, 2.186, 7.466], [4.708, 0.83, 4.394], [0.034, 5.55, 8.968], [10.295, 7.073, 4.839], [2.228, 1.075, 0.377], [8.291, 0.502, 8.032], [1.203, 9.387, 5.848], [1.945, 7.529, 1.711], [9.04, 10.447, 5.354], [5.018, 8.886, 5.763], [7.99, 9.485, 2.495]]}}, "run_times": ["melt and quench on the learned potential PET-MAD-S 1.6 (with VASP's single points, to correct its pressure), 6 runs (97 to 102 atoms): 6,058 to 8,103 s each on 4 vCPUs (AMD EPYC).", "r²SCAN+rVV10 relaxation in VASP, 6 runs (97 to 102 atoms): 313 to 1,205 s each on 16 vCPUs (AMD EPYC).", "r²SCAN response to a field in VASP, 4 runs (97 to 102 atoms): 813 to 1,339 s each on 16 vCPUs (AMD EPYC, Intel Xeon).", "r²SCAN+rVV10 force constants in VASP, 4 runs (97 to 102 atoms): 435 to 781 s each on 16 vCPUs (AMD EPYC, Intel Xeon).", "r²SCAN+rVV10 elastic constants in VASP, 6 runs (97 to 102 atoms): 674 to 1,127 s each on 16 vCPUs (AMD EPYC, Intel Xeon).", "HSE06 levels in VASP, 4 runs (97 to 102 atoms): 98 to 212 s each on 16 vCPUs (AMD EPYC, Intel Xeon).", "r²SCAN optical spectrum in VASP, 4 runs (97 to 102 atoms): 315 to 768 s each on 16 vCPUs (AMD EPYC, Intel Xeon)."]}